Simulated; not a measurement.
{"formula": "Cs2AgF4", "space_group": "Cmce", "property": "relaxed structure and ground state", "method": {"name": "LAK", "program": "VASP 6.6.1", "in_general": "The crystal is relaxed with density functional theory in VASP, a plane-wave PAW code, using LAK, a meta-GGA functional, with spin. DFT starts from a learned potential's guess (PET-MAD or PET-OMat) where that lies near the starting structure, and from the starting structure too where the guess goes far. A few collinear magnetic orders are tried wherever a moment survives, and the relaxation keeps the starting symmetry unless such an order lowers it. All this is at 0 K, for perfectly ordered crystals, without zero-point energy, spin–orbit coupling, a Hubbard U or long-range dispersion forces. VASP gives the energies, forces and stresses, and our own optimiser moves the atoms and the cell, with the stress corrected for the finite cutoff.", "caveats": ["An early structure has it in I4/mmm. This is the accepted orthorhombic one, with long and short Ag–F bonds in each layer."]}, "structure": {"cell": {"a": 14.363, "b": 6.453, "c": 6.441}, "sites": [["Cs", "8d", 0.3555, 0, 0], ["Ag", "4a", 0, 0, 0], ["F", "8d", 0.1508, 0, 0], ["F", "8f", 0, 0.2327, 0.2329]], "relaxed_in": "LAK", "starting_structure": "a calculated one from the Materials Project", "before_relaxation": {"space_group": "Cmce", "cell": {"a": 14.291, "b": 6.435, "c": 6.434}, "sites": [["Cs", "8d", 0.3566, 0, 0], ["Ag", "4a", 0, 0, 0], ["F", "8d", 0.1494, 0, 0], ["F", "8f", 0, 0.2325, 0.2307]]}}, "values": {"volume_Å3_per_atom": 21.32, "density_g_per_cm3": 5.0, "formation_energy_eV_per_atom": -2.458, "band_gap_eV": 0.74, "least_direct_gap_eV": 1.22, "magnetic_order": "ferromagnetic", "net_spin_moment_μB_per_formula_unit": 1.0, "largest_atomic_spin_moment_μB": 0.57}, "notes_on_the_results": {"notes": ["Relaxed Cs₂AgF₄: space group Cmce, 14 atoms in the primitive cell, 21.32 Å³ per atom, 5.00 g/cm³", "Neighbours: Cs has 9 F at 2.94 to 3.23 Å. Ag has 6 F (2 at 2.12, 2 at 2.17 and 2 at 2.44 Å) [AgF₆ octahedron, uneven bonds]. F1 has 1 Ag at 2.17 Å and 5 Cs (1 at 2.94, 2 at 3.22 and 2 at 3.23 Å). F2 has 2 Ag at 2.12 and 2.44 Å (180° apart) and 4 Cs at 3.09 Å. The shortest Cs–Ag distance is 3.83 Å.", "DFT ends in this structure both from the starting structure and from a learned potential's guess.", "Formation energy: −2.458 eV per atom, from bcc Cs (space group Im-3m), fcc Ag (space group Fm-3m) and F₂ molecules.", "Magnetism: undecided, since the lowest states are too close to rank with confidence. One has opposed spins and no net moment, and the results here are for another, which is ferromagnetic, with a net moment of 1.00 μB per formula unit (μ₀M = 0.078 T). The pairs that F bridges at over 140° are Ag–F–Ag at 4.56 Å (180°). The moments within atomic spheres, whose radii are about 0.4 of each atom's shortest bond and so grow with it, are Ag 0.57, F1 0.11, F2 0.11 μB.", "This is the lowest state found from nine collinear starts. On the structure relaxed from parallel spins, rougher runs with fewer k-points give the states these energies in meV per Ag, by the share of Ag–Ag pairs that are opposed: parallel, 0; none at 4.56 Å, none at 6.45 Å and all at 7.87 Å, +7.4; half at 4.56 Å, half at 6.45 Å and half at 7.87 Å, +10.4; 1/4 at 4.56 Å, half at 6.45 Å and 1/4 at 7.87 Å, +20; all at 4.56 Å, none at 6.45 Å and all at 7.87 Å, +29. With the full k-points, and relaxed only where that promised a gain, the best other state lies 0.2 meV per Ag higher. In the rougher runs, an opposed order at +10.4 meV per Ag has a gap in LAK that is 0.20 eV wider than parallel spins'. The list leaves out further states, from +18.2 up.", "Band gap (LAK): 0.74 eV, from the top of the valence bands at Γ in the majority spin to the bottom of the conduction bands at the zone-boundary point k = (1, 0, 0.5) in the other. The least direct gap within one spin is 1.22 eV, at a point near k = (0, 0.2, 0.24). Here k is in the reciprocal axes of the conventional cell."]}, "run_times": {"this_calculation": ["VASP, LAK single point, 8 runs (14 atoms, light settings): from 2.2 min (36 k-points) to 9.4 min (4×4×4 k-mesh, spin-polarised) on 4 vCPUs, summing to 46 min.", "VASP, LAK single point, 10 runs (spin-polarised): from 5.5 min (14 atoms, 128 k-points) to 59 min (56 atoms, 16 k-points, light settings) on 16 vCPUs, summing to 2.3 h.", "The learned potential PET-OMat, finite-difference Hessian to precondition DFT's relaxation, 2 runs (14 atoms): 13 s each on 4 vCPUs (AMD EPYC).", "VASP, LAK relaxation, 2 runs (14 atoms, spin-polarised): 5.7 min (16 k-points, 3 steps) and 14 min (36 k-points, 5 steps) on 16 vCPUs (AMD EPYC).", "VASP, LAK single point with band energies (14 atoms, 96 k-points, bands at 169 k-points, spin-polarised): 34 min on 16 vCPUs (AMD EPYC).", "Together these used 54 vCPU-hours."]}}